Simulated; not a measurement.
{"formula": "BaPt2Sn2", "space_group": "P2_1/m", "property": "orbital make-up of the electronic states", "method": {"name": "r²SCAN, with Löwdin's projections of the states", "program": "our DFT code", "known_error": "In our tests on 61 crystals, our DFT code and VASP agreed within 0.05 eV on a centre and 1 point on a share nine times in ten, but another choice of orbitals often changes a share by 10 to 60% of itself, and typically moves a centre by 0.1 eV, or by 0.3 for an early metal's d and 0.7 for a metal's p."}, "notes": ["Our DFT code projects the states on free atoms' orbitals, made orthogonal by Löwdin's method, and our own script averages over energy, so counts and shares are approximate.", "A shell's centre is the mean energy of the middle 80% of its filled states, over all its element's atoms, and its marks are the means around their 10% and 90% points. Its count includes its share of the bonds, so a formally empty shell has one too.", "Energies are from the Fermi level, and states are counted down to −12 eV, or −17 for Ba 5p, Sn 5s and Sn 5p. A shell may have gaps between its marks, so its centre is a mean and needn't be a level. Weight in a distant band can pull a mark far out, and the centre too.", "Densities of states are of both spins, and are converged to about 5%, except beside narrow peaks and in dips. Those at the Fermi level are averaged over about 0.1 eV, so beside a steep edge they take in its tail.", "The rest of the states lies in shells that aren't named, such as most elements' outer s, or in no orbital, as between the atoms. Most metals' empty p shells aren't projected on, so their neighbours' counts and shares take in part of that weight.", "The empty d shell of Ba is projected on for the shares, and not for the counts.", "The d shell of Ba is wide enough to take in part of the neighbours' states, so its weight at the Fermi level can be too high.", "These states are calculated without spin–orbit coupling, which would split Ba 5p, Pt 5d and Sn 5p."], "values": {"filled_shells": {"Ba 5p": {"electrons_per_atom": 6.0, "centre_eV": -13.44, "lower_mark_eV": -13.6, "upper_mark_eV": -12.5}, "Pt 5d": {"electrons_per_atom": 9.2, "centre_eV": -3.26, "lower_mark_eV": -4.7, "upper_mark_eV": -1.8}, "Sn 5s": {"electrons_per_atom": 1.5, "centre_eV": -7.52, "lower_mark_eV": -9.4, "upper_mark_eV": -2.0}, "Sn 5p": {"electrons_per_atom": 2.9, "centre_eV": -3.12, "lower_mark_eV": -6.5, "upper_mark_eV": -0.5}}, "states_at_the_fermi_level_per_eV_per_atom": 0.43, "mean_states_per_eV_per_atom_in_ranges_from_the_fermi_level": {"−1.5 to 0 eV": 0.52, "−0.3 to 0 eV": 0.45, "0 to 0.3 eV": 0.43, "0 to 1.5 eV": 0.43}, "shares_at_the_fermi_level_percent": {"Sn 5p": 44, "Pt 5d": 23, "Ba 5d": 20, "Sn 5s": 4, "the rest": 9}, "states_at_the_fermi_level_per_eV_per_atom_of_its_element": {"Ba 5d": 0.42, "Pt 5d": 0.24, "Sn 5s": 0.048, "Sn 5p": 0.47}}, "structure": {"cell": {"a": 4.856, "b": 4.75, "c": 10.528, "beta": 92.37}, "sites": [["Ba", "2e", 0.2362, 0.25, 0.2469], ["Pt", "2e", 0.266, 0.25, 0.6259], ["Pt", "2e", 0.8168, 0.25, 0.0048], ["Sn", "2e", 0.3024, 0.25, 0.8866], ["Sn", "2e", 0.7549, 0.25, 0.5009]], "relaxed_in": "r²SCAN", "starting_structure": "a calculated one from the Open Quantum Materials Database"}, "ground_state": {"method": "r²SCAN", "program": "our DFT code", "energy_above_hull_meV_per_atom": 0, "magnetic_order": "none"}, "notes_on_the_results": {"notes": ["Within 1.5 eV of the Fermi level the density of states, per eV and atom and averaged over about 0.1 eV, is highest (0.60) at −0.90 eV. Within 1.5 eV of the Fermi level it is lowest (0.32) at the upper end of that range."]}, "run_times": {"this_property": ["Our DFT code, r²SCAN single point with density of states, 2 runs (10 atoms, 256 k-points, 1,372-point k-mesh for the density of states): 47 to 52 s each on 16 vCPUs (AMD EPYC).", "Of these, the runs added for the analysis of the shells (methods run: r²SCAN) used 14 vCPU-minutes.", "Of these, the runs added for the analysis of the Fermi level (methods run: r²SCAN) used 13 vCPU-minutes.", "A calculation may also rest on runs that weren't added for it."]}}